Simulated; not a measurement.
{"formula": "Al2SiTe", "space_group": "I-42d", "property": "point defect", "of": {"defect": "Te on Al's site"}, "method": {"name": "r²SCAN+rVV10 supercell at one k-point, searched from several starting structures in PBEsol, corrected for its size, and set against HSE06's band edges", "program": "VASP 6.6.1, with our DFT code for the band edges and the permittivity, and pydefect 0.10.1 for the correction"}, "notes": ["Charges from +3 to −1 were calculated, in a supercell of 48 atoms whose images lie 11.1 Å apart. There, at one mean-value k-point, away from Γ, VASP relaxed 19 defect structures with PBEsol, and then, with r²SCAN+rVV10, the best at each charge that the defect held. A relaxation stops, often at its first step in the second functional, once it is predicted to gain under 4 meV more in the first or 8 meV in the second, and that gain is counted. One that runs out of steps may have up to 50 meV left. The size correction (after Kumagai and Oba) uses a static permittivity of 11.5 to 12.1 by axis.", "Each charge's spin was chosen at a k-point that splits degenerate levels, and in PBEsol unless another came close there, so a higher one may be the true one. Only the nearest neighbours are listed, so longer bonds may be left out.", "The remaining notes are on the crystal's structure and ground state.", "The gap in r²SCAN+rVV10 is typically 20 to 30% too narrow, by our tests.", "With spin–orbit coupling a gap in r²SCAN+rVV10 is usually too narrow, so it needn't be nearer the real one than the gap without."], "caution": "Some of these results are doubtful; see the notes after them.", "structure": {"cell": {"a": 5.941, "c": 11.883}, "sites": [["Al", "8d", 0.2047, 0.25, 0.125], ["Si", "4a", 0, 0, 0], ["Te", "4b", 0, 0, 0.5]], "relaxed_in": "r²SCAN+rVV10", "starting_structure": "a calculated one from the Alexandria database"}, "values": {"host_band_gap_eV": 1.58, "stable_charges": [1, 0, -1], "transition_levels": [{"charges": "+1/0", "above_valence_band_eV": 0.32, "below_conduction_band_eV": 1.26}, {"charges": "0/-1", "above_valence_band_eV": 0.89, "below_conduction_band_eV": 0.69}], "formation_energy_with_fermi_level_at_valence_band_top_eV": {"+2": 2.14, "+1": 2.09, "0": 2.41, "-1": 3.3}, "formation_energy_with_fermi_level_in_mid_gap_eV": 2.41, "growth_for_these_energies": {"favours_the_defect": "most", "chemical_potentials_from_elements_at_0_K_eV": {"Te": -0.88, "Al": 0.0}, "in_equilibrium_with": ["the phases into which the crystal would decompose, in its place", "elemental Al", "solid Al₇Te₁₀ from the Materials Project"]}, "unpaired_electrons": {"+1": null, "0": 1, "-1": 0}, "capture_of_a_carrier": {"charge_before": -1, "captures": "hole", "zero_phonon_line_eV": 0.89, "relaxation_energy_eV": 0.16, "mean_phonon_energy_meV": 24, "huang_rhys_factor": 6.6, "classical_barrier_to_nonradiative_capture_eV": 0.82, "emission_peak_if_radiative_eV": 0.73, "emission_width_at_300_K_eV": 0.22}}, "ground_state": {"method": "r²SCAN+rVV10", "program": "our DFT code", "energy_above_hull_meV_per_atom": 41, "magnetic_order": "none"}, "notes_on_the_results": {"notes": ["Aligned by the mean electrostatic potential, HSE06's valence-band top lies 0.24 eV below r²SCAN+rVV10's, and its conduction-band bottom 0.11 eV above r²SCAN+rVV10's, whose gap is 1.22 eV with the supercell's settings. These values leave out spin–orbit coupling, which narrows the ground state's gap by 0.12 eV. Unless it is said below, a deep level stays put while those edges move, so its depth changes by that edge's shift.", "At a charge of +1, it has 2 Si at 2.62 Å and 2 Te at 3.04 to 3.11 Å, where Al had 2 Si at 2.43 Å and 2 Te at 2.74 Å, and lies 0.3 Å off the site. At a charge of 0, with one unpaired electron and 70% of the atoms' spin on two Te, it has 2 Si at 2.55 Å and 1 Te at 3.15 Å, where Al had 2 Si at 2.43 Å and 2 Te at 2.74 Å (of which 1 Te is now 3.66 Å away), and lies 1.0 Å off the site. At a charge of −1, it has 2 Si at 2.54 Å and 1 Te at 3.32 Å, where Al had 2 Si at 2.43 Å and 2 Te at 2.74 Å (of which 1 Te is now 3.57 Å away), and lies 0.8 Å off the site.", "These energies put the crystal 41 meV per atom above its competing phases of other formulas, so it is taken as level with them, which narrows the chemical potentials' range or fixes them.", "At a charge of −1 the defect can capture a hole from the valence-band top, which frees 0.89 eV. The atoms then move, by 2.9 amu^½ Å in mass-weighted distance, and give 0.16 eV to phonons, so the emission peaks at 0.73 eV. Of that relaxation, 0.03 eV is the correction for the cell's size, mostly for the ions' polarisation beyond it. The motion and its forces are only those within the cell. By the forces that set off that motion, the phonons' mean energy is 24 meV, and so the Huang–Rhys factor is 6.6. That makes the band 0.15 eV wide at half its height in the cold, and 0.22 eV at 300 K. The two states' parabolas cross 0.82 eV up, which is the classical barrier to capture without light. Any error in HSE06's gap passes into these energies. Stiff modes rule the phonons' mean energy, so the Huang–Rhys factor is a lower bound. In our tests in GaN, this method's emission peaks were 0.15 to 0.9 eV too low.", "The spin isn't settled, since with two unpaired electrons the charge of +1 lies only about 0.09 eV higher than with none.", "These numbers aren't settled, and are only for information. With the Fermi level at the valence-band top, the formation energy came out at 2.56 eV at a charge of +3."], "on_the_method": {"known_error": "This sort of defect wasn't checked systematically, but donors' levels deeper than 0.1 eV were 0.4 eV from measured ones on average, and anion vacancies' 0.6 eV; formation energies were 0.5 eV off for Schottky and Frenkel pairs, nearly all in halides, and a like calculation of neutral oxygen vacancies was 0.8 eV off."}}, "run_times": {"this_property": ["Our DFT code, r²SCAN single point, 2 runs (8 atoms): 4 s (75 k-points) and 9 s (200 k-points) on 4 vCPUs.", "Our DFT code, r²SCAN single point with band energies, 3 runs (8 atoms, 75 k-points): from 5 s (bands at 6 k-points) to 8 s (bands at 22 k-points) on 4 vCPUs, summing to 20 s.", "Our DFT code, HSE06 single point with band energies (8 atoms, 75 k-points, bands at 3 k-points): 58 s on 16 vCPUs (AMD EPYC).", "Our DFT code, r²SCAN single point with band energies (8 atoms, 5×5×5 k-mesh, bands at 4 k-points): 7 s on 4 vCPUs (AMD EPYC).", "Our DFT code, r²SCAN DFPT Γ-point phonons, permittivity and Born charges with their ground state (8 atoms, 147 k-points, 8×8×8 k-mesh for the density and further k-points of its own for the field's response): 28 s on 16 vCPUs (AMD EPYC).", "pydefect, finite-size charge corrections, 22 runs: 2 to 3 s each on 4 vCPUs, summing to 51 s.", "Its runs, timed or not, include those on the perfect crystal, and any on an element, but not those behind its hull of competing phases."]}}